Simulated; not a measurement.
{"formula": "Ba2Pd6SbP", "space_group": "R-3m", "property": "relaxed structure and formation energy", "method": {"name": "r²SCAN", "program": "dft", "known_error": "On compounds other than oxides and halides in our tests, it missed measured formation enthalpies by 0.06 eV per atom and volumes by 1.6% on average. Its competing phases and elements may have used any of our builds. Put on one zero, their energies agreed within 0.13 meV per atom in nine of ten, but about one magnetic run in fifty ended in another state."}, "notes": ["A learned potential took the relaxation's first steps, and DFT finished it. No distortion of lower symmetry was looked for, except any that an order of spins or orbitals brings, so the crystal may be unstable against one.", "The values with spin–orbit coupling rest on a further run, with no atom moved. All the others leave it out.", "The hull is built from a list of measured and predicted phases of these elements, in the same method. Most of those were relaxed by a learned potential and then loosely by DFT, which in a few left the potential's cell as it was.", "In our tests the cohesive energies of 22 transition metals missed by 0.4 eV per atom on average, and a compound carries its elements' errors in proportion.", "The states at the Fermi level are averaged over about 0.1 eV.", "Our list of phases has no other structure of this formula, so none was compared."], "values": {"formation_energy_eV_per_atom": -0.771, "energy_above_hull_meV_per_atom": 18, "cohesive_energy_eV_per_atom": 4.23, "band_gap_eV": 0.0, "states_at_fermi_level_per_eV_per_atom": 0.51, "unenhanced_sommerfeld_coefficient_mJ_per_K2_per_mol_of_atoms": 1.2, "density_g_per_cm3": 7.98, "volume_Å3_per_atom": 22.19, "magnetic_order": "none", "formation_energy_with_spin_orbit_eV_per_atom": -0.766, "band_gap_with_spin_orbit_eV": 0.0, "states_at_fermi_level_with_spin_orbit_per_eV_per_atom": 0.51, "dimensions_of_bonding": 3, "is_polar": false, "nearest_neighbours_Å": {"Pd–P": 2.32, "Pd–Sb": 2.64, "Ba–Pd": 3.4}, "neighbours": {"Ba": "12 Pd (3 at 3.40, 6 at 3.46 and 3 at 3.69 Å), 3 Sb at 3.90 Å and 3 Ba at 4.23 Å", "Pd": "1 P at 2.32 Å, 1 Sb at 2.64 Å, 4 Pd (2 at 2.83 and 2 at 2.86 Å) and 4 Ba (1 at 3.40, 2 at 3.46 and 1 at 3.69 Å)", "Sb": "6 Pd at 2.64 Å and 6 Ba at 3.90 Å [icosahedron]", "P": "6 Pd at 2.32 Å"}, "lowest_mixture_of_other_formulas": [{"formula": "BaPd3P", "space_group": "I4_1md", "share_of_atoms": 0.5, "formation_energy_eV_per_atom": -0.837, "structure_is_from": "OQMD"}, {"formula": "BaPd3Sb", "space_group": "I4_1md", "share_of_atoms": 0.5, "formation_energy_eV_per_atom": -0.74, "structure_is_by_analogy": true}], "energy_above_that_mixture_meV_per_atom": 18}, "structure": {"cell": {"a": 6.547, "c": 17.937}, "sites": [["Ba", "6c", 0, 0, 0.2804], ["Pd", "18h", 0.1455, 0.8545, 0.1148], ["Sb", "3a", 0, 0, 0], ["P", "3b", 0, 0, 0.5]], "relaxed_in": "r²SCAN", "before_relaxation": {"source": "a calculated one from the Alexandria database", "space_group": "R-3m", "cell": {"a": 6.596, "c": 18.098}, "sites": [["Ba", "6c", 0, 0, 0.2801], ["Pd", "18h", 0.1461, 0.8539, 0.1141], ["Sb", "3a", 0, 0, 0], ["P", "3b", 0, 0, 0.5]]}}, "notes_on_the_results": {"notes": ["The formation energy is relative to bcc Ba, fcc Pd (ferromagnetic in r²SCAN, unlike the real metal; the moments lower that metal by about 10 meV per Pd atom), rhombohedral Sb and black P (measured enthalpies usually start from red P or else from white P, which lies higher).", "The relaxed crystal is itself among the listed phases, one from Alexandria.", "No lower state came from starting with parallel spins."]}, "run_times": {"relaxation_and_ground_state": ["The learned potential PET-MAD, first guess at the structure, which DFT may not use (10 atoms): 13 s on 4 vCPUs (AMD EPYC).", "r²SCAN single point, 5 runs (10 atoms): from 8 s (162 k-points, light settings) to 21 s (432 k-points) on 4 vCPUs (AMD EPYC), summing to 72 s.", "r²SCAN relaxation (10 atoms, 200 k-points, 5 steps): 10 s on 16 vCPUs (AMD EPYC).", "r²SCAN single point with band energies (10 atoms, 6×6×6 k-mesh, bands at 111 k-points): 13 s on 16 vCPUs (AMD EPYC).", "r²SCAN single point with density of states (10 atoms, 108 k-points, 864-point k-mesh for the density of states): 11 s on 16 vCPUs (AMD EPYC).", "r²SCAN+SOC single point with density of states (10 atoms, 108 k-points, 864-point k-mesh for the density of states): 27 s on 16 vCPUs (AMD EPYC).", "Together these used 22 vCPU-minutes."]}}